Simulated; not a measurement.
{"formula": "LaMnNi2", "space_group": "R-3m", "property": "Bader charges", "method": {"name": "r²SCAN, with Bader's analysis of the density", "program": "our DFT code", "known_error": "In our tests on over 100 crystals, our DFT code's and VASP's mean charges of an element differed by 0.01 e in the median, and by about 0.3 e at most, in perchlorates, where our DFT code's match a calculation with all the electrons."}, "notes": ["A Bader charge is not an oxidation state: in a salt it's usually smaller, and in an alloy it also counts how the atoms share the space.", "Our own script averages the atoms' charges, and gives any maximum of the density on a bond between two like atoms of a non-metal or metalloid to those atoms.", "Electrons between the atoms, as in an electride, count as an atom's unless the density has a maximum there.", "The remaining notes are on the crystal's structure and ground state.", "r²SCAN can give a metal moments that are too large, or that the real one lacks, and can choose the wrong order."], "caution": "The crystal's structure or ground state is in some doubt; see the notes after the results.", "values": {"mean_charges_e": {"La": 1.38, "Mn": 0.3, "Ni": -0.84}, "mean_basin_volumes_Å3": {"La": 23.1, "Mn": 15.6, "Ni": 17.6}}, "structure": {"cell": {"a": 4.192, "c": 14.534}, "sites": [["La", "3a", 0, 0, 0], ["Mn", "3b", 0, 0, 0.5], ["Ni", "6c", 0, 0, 0.1957]], "relaxed_in": "r²SCAN", "starting_structure": "a calculated one from the Alexandria database"}, "ground_state": {"method": "r²SCAN", "program": "our DFT code", "energy_above_hull_meV_per_atom": 28, "magnetic_order": "antiferromagnetic"}, "notes_on_the_results": {"notes": ["The remaining notes are on the crystal's structure and ground state.", "In its magnetic order, a distortion strains the crystal by up to 0.8% and shifts atoms by up to 0.02 Å, which is averaged out in the structure that is given."]}, "run_times": {"this_property": ["Our DFT code, r²SCAN single point with Bader charges (8 atoms, 576 k-points, spin-polarised): 29 s on 16 vCPUs (AMD EPYC)."]}}